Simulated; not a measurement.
{"formula": "Li2TiN2", "space_group": "P-3m1", "property": "band gap", "method": {"name": "HSE06, without phonons or spin–orbit coupling, but for the values that name the coupling", "program": "dft", "known_error": "In our tests on 150 semiconductors to which it gave 1 to 4 eV, HSE06 missed the measured gap by 0.3 eV on average, and was up to about 1 eV too narrow in ionic ones."}, "values": {"band_gap_eV": 1.9, "gap_type": "indirect", "valence_top_at": "Γ", "conduction_bottom_at": "L", "least_direct_gap_eV": 2.6, "least_direct_gap_at": "Γ", "band_gap_with_spin_orbit_eV": 1.89}, "structure": {"cell": {"a": 3.065, "c": 5.372}, "sites": [["Li", "2d", "1/3", "2/3", 0.3702], ["Ti", "1a", 0, 0, 0], ["N", "2d", "1/3", "2/3", 0.788]], "relaxed_in": "r²SCAN", "starting_structure": "a calculated one from the Materials Project"}, "ground_state": {"method": "r²SCAN", "program": "dft", "energy_above_hull_meV_per_atom": 22, "band_gap_eV": 1.18, "magnetic_order": "none"}, "notes_on_the_results": {"notes": ["The gap with spin–orbit coupling is HSE06's, less the 0.01 eV that the coupling takes from the gap in r²SCAN on this structure.", "The remaining notes are on the crystal's structure and ground state.", "The crystal lies 22 meV per atom above another structure of this formula, one from our own calculations in space group Pmma."]}, "run_times": {"this_property": ["HSE06 single point with band energies (5 atoms, 375 k-points, bands at 3 k-points): 13 s on 16 vCPUs (AMD EPYC).", "r²SCAN+SOC single point with band energies (5 atoms, 243 k-points, with a search for the band edges over many further k-points): 9 s on 4 vCPUs (Intel Xeon).", "Together these used 4.1 vCPU-minutes.", "Of these, the runs added for a study of the band edges with spin–orbit coupling (methods run: r²SCAN+SOC) used 36 vCPU-seconds.", "A calculation may also rest on runs that weren't added for it."]}}